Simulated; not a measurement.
{"formula": "Sr6Bi2SbN", "space_group": "P2_1/c", "property": "refractive index and optical absorption", "method": {"name": "r²SCAN with spin–orbit coupling, by independent particles, with the shift that would give HSE06's gap without the coupling, and without excitons, local fields or phonons", "program": "dft", "known_error": "In our tests it missed 15 measured gaps of compounds of Tl, Pb or Bi by 0.4 eV on average, mostly too low, and eight refractive indices were 4% too high."}, "notes": ["Each transition is smeared by 0.1 eV, which limits how well an onset is placed.", "The remaining notes are on the crystal's structure and ground state.", "Without spin–orbit coupling, the gap in r²SCAN+rVV10 of a compound of Pb, Bi or Po can be far wider than the real one, as it is in PbTe and Bi₂Te₃.", "With spin–orbit coupling a gap in r²SCAN+rVV10 is usually too narrow, so it needn't be nearer the real one than the gap without."], "values": {"refractive_index_at_long_wavelengths": 3.09, "electronic_permittivity": 9.52, "refractive_index_at_589_nm": 3.74, "refractive_index_at_589_nm_by_polarisation": {"at 51° from a": 3.56, "along b": 3.8, "at 16° from c": 3.86}, "birefringence_at_long_wavelengths": 0.115, "birefringence_at_589_nm": 0.296, "abbe_number": null, "onset_of_direct_absorption_at_1_per_μm_eV": 0.76, "onset_above_band_gap_eV": 0.02, "onset_of_direct_absorption_at_10_per_μm_eV": 1.71, "direct_absorption_at_589_nm_per_μm": 25, "efficiency_of_an_ideal_solar_cell_0.5_μm_thick_by_direct_absorption_percent": 22.4}, "structure": {"cell": {"a": 7.754, "b": 8.151, "c": 13.561, "beta": 124.93}, "sites": [["Sr", "4e", 0.1713, 0.1754, 0.4526], ["Sr", "4e", 0.2774, 0.72, 0.4482], ["Sr", "4e", 0.3699, 0.0356, 0.2742], ["Bi", "4e", 0.2321, 0.0634, 0.7497], ["Sb", "2a", 0, 0, 0], ["N", "2d", 0.5, 0, 0.5]], "relaxed_in": "r²SCAN+rVV10", "starting_structure": "a calculated one from the Alexandria database"}, "ground_state": {"method": "r²SCAN+rVV10", "program": "dft", "energy_above_hull_meV_per_atom": 116, "magnetic_order": "none"}, "notes_on_the_results": {"notes": ["Every transition is moved up by 0.06 eV, which without the coupling would make the least direct gap 0.91 eV, as in HSE06. The coupling narrows r²SCAN's least direct gap by 0.17 eV, to 0.68 eV, which the shift makes 0.74 eV. It narrows r²SCAN's band gap by 0.17 eV, and the same change turns the 0.91 eV in HSE06 into 0.74 eV.", "Some polarisation reaches 1 per μm at 0.74 eV, and at 1.04 eV all of them do, a spread of 0.30 eV. The first polarisation lies along b and the last at 46° from a, 90° apart. In between, the strongest absorption falls back to 0.84 per μm, at 0.88 eV.", "Up to 8 eV, the mean ε₂, smoothed by 0.1 eV, has a peak of 12 at 2.5 eV.", "Light of 589 nm lies above the direct gap, so the index there is the real part of a complex one, which we haven't tested and which can change fast with the wavelength. The mean index doesn't rise from 656 nm to 486, where it is 3.78 and 3.28, so it has no Abbe number.", "Sunlight (AM1.5G) offers 58.2 mA/cm² above the band gap of 0.74 eV, of which a film 500 nm thick on a mirror, with no reflection at its front, absorbs 52.7. With only the radiative loss of a perfect absorber with that gap, a film's efficiency would be 22.4%.", "Without the coupling, by the same functional and shift, absorption would reach 1 per μm at 1.14 eV, which is 0.23 eV above its band gap of 0.91 eV; the spread between polarisations would be 0.29 eV; at 589 nm the absorption would be 18 per μm and the index 3.87; a film's efficiency would be 25.8%."]}, "run_times": {"this_property": ["r²SCAN single point (20 atoms, 18 k-points): 20 s on 4 vCPUs (AMD EPYC).", "r²SCAN single point (20 atoms, 60 k-points): 14 s on 16 vCPUs (AMD EPYC).", "r²SCAN single point with band energies, 2 runs (20 atoms, 36 k-points): 16 s (bands at 11 k-points) and 37 s (bands at 91 k-points) on 16 vCPUs (AMD EPYC).", "HSE06 single point with band energies (20 atoms, 18 k-points, bands at 7 k-points): 32 s on 32 vCPUs (AMD EPYC).", "r²SCAN+SOC single point with band energies (20 atoms, 24 k-points, with a search for the band edges over many further k-points): 31 s on 16 vCPUs (AMD EPYC).", "r²SCAN+SOC ground state and band symmetries (20 atoms, 4×4×4 k-mesh): 7.0 min on 16 vCPUs (AMD EPYC).", "r²SCAN+SOC single point with independent-particle optics (20 atoms, 36 k-points, 288-point k-mesh for the optics, 580 bands): 15 min on 16 vCPUs (AMD EPYC).", "r²SCAN single point with independent-particle optics, 2 runs (20 atoms, 290 bands): 60 s (60 k-points, k·p interpolation between the k-points) and 97 s (36 k-points, 288-point k-mesh for the optics) on 16 vCPUs (AMD EPYC).", "Together these used 7.4 vCPU-hours."]}}